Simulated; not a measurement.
{"formula": "Sr2YBiO6", "space_group": "R-3", "property": "band gap", "method": {"name": "HSE06, without phonons or spin–orbit coupling, but for the values that name the coupling", "program": "dft", "known_error": "In our tests on 150 semiconductors to which it gave 1 to 4 eV, HSE06 missed the measured gap by 0.3 eV on average, and was up to about 1 eV too narrow in ionic ones."}, "notes": ["The change that spin–orbit coupling makes to the gap is from HSE06 made self-consistent with it.", "Coordinates of k are in the reciprocal axes of the conventional cell."], "values": {"band_gap_eV": 3.97, "gap_type": "indirect", "valence_top_at": "zone-boundary point k = (0.5, 0, 0.5)", "conduction_bottom_at": "zone-boundary point k = (0, 0.5, 1)", "least_direct_gap_eV": 4.04, "least_direct_gap_at": "zone-boundary point k = (0, 0.5, 1)", "band_gap_with_spin_orbit_eV": 4.0, "least_direct_gap_with_spin_orbit_eV": 4.09}, "structure": {"cell": {"a": 5.992, "c": 14.419}, "sites": [["Sr", "6c", 0, 0, 0.2566], ["Y", "3a", 0, 0, 0], ["Bi", "3b", 0, 0, 0.5], ["O", "18f", 0.0164, 0.426, 0.2501]], "relaxed_in": "r²SCAN", "starting_structure": "a calculated one from the Open Quantum Materials Database"}, "ground_state": {"method": "r²SCAN", "program": "dft", "energy_above_hull_meV_per_atom": 16, "band_gap_eV": 2.94, "band_gap_with_spin_orbit_eV": 2.97, "magnetic_order": "none"}, "notes_on_the_results": {"notes": ["The remaining notes are on the crystal's structure and ground state.", "The crystal lies 16 meV per atom above another structure of this formula, one built by analogy with a form of Sr₂DyBiO₆, in space group P2_1/c."]}, "run_times": {"this_property": ["HSE06 single point with band energies, 2 runs (10 atoms): 13 s (3×3×3 k-mesh, bands at 2 k-points) and 28 s (4×4×4 k-mesh, bands at 1 k-point) on 16 vCPUs (AMD EPYC).", "HSE06+SOC single point with band energies (10 atoms, 3×3×3 k-mesh, bands at 2 k-points): 59 s on 16 vCPUs (AMD EPYC).", "Together these used 27 vCPU-minutes."]}}